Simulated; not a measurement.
{"formula": "Hf2ZrNiCu2Ga3", "space_group": "Amm2", "property": "electric field gradients and quadrupole couplings", "method": {"name": "r²SCAN", "program": "our DFT code", "known_error": "In our tests on 74 crystals, 83 quadrupole couplings of various elements lay typically 10% from the measured ones, and within 25% four times in five, though small ones can be far off."}, "notes": ["The gradients are for atoms at rest. Vzz is the tensor's principal value of largest size. A coupling is the size of eQVzz/h, for the isotope's tabulated quadrupole moment Q (Stone, IAEA, INDC(NDS)-0833, 2021). A site's number counts its element's sites in the structure's order.", "Spin–orbit coupling is left out, which can move the gradients at and beside Hf. In our tests it moved some heavy elements' by next to nothing, and Bi's in Bi₂Se₃ by over half.", "The gradient at Ni is less sure than the known error says. In our repeats of gradients over 0.3 × 10²¹ V/m² that passed our other checks, our DFT code's and VASP's sizes differed by over a quarter at 17 of 48 sites of Ni and 12 of 44 of Ir, against 4% of all others."], "values": {"sites": {"Hf": {"Vzz_1e21_V_per_m2": -20.3, "asymmetry": 0.27, "isotope": "177Hf", "quadrupole_coupling_size_MHz": 1656, "highest_NQR_line_MHz": 352}, "Zr": {"Vzz_1e21_V_per_m2": -8.22, "asymmetry": 0.43, "isotope": "91Zr", "quadrupole_coupling_size_MHz": 35.0, "highest_NQR_line_MHz": 10.1}, "Ni": {"Vzz_1e21_V_per_m2": -2.59, "asymmetry": 0.03, "isotope": "61Ni", "quadrupole_coupling_size_MHz": 10.1, "highest_NQR_line_MHz": 5.06}, "Cu": {"Vzz_1e21_V_per_m2": -3.58, "asymmetry": 0.16, "Vzz_axis": "along a", "isotope": "63Cu", "quadrupole_coupling_size_MHz": 19.1, "highest_NQR_line_MHz": 9.57}, "Ga1": {"Vzz_1e21_V_per_m2": 3.8, "asymmetry": 0.42, "isotope": "69Ga", "quadrupole_coupling_size_MHz": 15.7, "highest_NQR_line_MHz": 8.08}, "Ga2": {"Vzz_1e21_V_per_m2": 3.99, "asymmetry": 0.09, "isotope": "69Ga", "quadrupole_coupling_size_MHz": 16.5, "highest_NQR_line_MHz": 8.27}}}, "structure": {"cell": {"a": 3.894, "b": 11.246, "c": 6.446}, "sites": [["Hf", "4d", 0, 0.2051, 0], ["Zr", "2a", 0, 0, 0.3838], ["Ni", "2a", 0, 0, 0.7992], ["Cu", "4e", 0.5, 0.1682, 0.2943], ["Ga", "2b", 0.5, 0, 0.0432], ["Ga", "4e", 0.5, 0.1235, 0.671]], "relaxed_in": "r²SCAN", "starting_structure": "a calculated one from the Open Quantum Materials Database"}, "ground_state": {"method": "r²SCAN", "program": "our DFT code", "energy_above_hull_meV_per_atom": 11, "magnetic_order": "none"}, "notes_on_the_results": {"notes": ["By Löwdin's projections, Cu's d orbitals hold 9.60 electrons, and dxy + dx²−y² − (dxz + dyz)/2 − dz² is 0.00, with z along the axis of Vzz. These counts move charge from anions to cations, so they compare only between sites with like neighbours, and to about 0.03 electron. A positive imbalance makes Vzz more positive, but uneven p orbitals, which aren't counted, often outweigh it.", "At Hf, Zr, Ni, Ga1 and Ga2, a coarser mesh of k-points may change the gradient by up to a quarter, or by 0.04 × 10²¹ V/m² where it is small."]}, "run_times": {"this_property": ["Our DFT code, r²SCAN single point with electric field gradients, 2 runs (9 atoms): 36 s (1,280 k-points) and 69 s (2,816 k-points) on 16 vCPUs (AMD EPYC).", "Our DFT code, r²SCAN single point (9 atoms, 648 k-points): 1.7 min on 4 vCPUs (AMD EPYC).", "Together these used 35 vCPU-minutes."]}}